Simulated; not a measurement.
{"formula": "CH3Cl3Te", "space_group": "P2_1/c", "property": "band gap under pressure", "method": {"name": "r²SCAN+rVV10, from cells of slightly less and more volume with the shape and atoms relaxed, at 0 K", "program": "dft", "known_error": "In our tests of r²SCAN on nine mostly stiff crystals without moments, the gap's dE/d ln V was on average 1.0 eV from the measured one and its dE/dP 7 meV per GPa, though a soft crystal's error per GPa can be many times that."}, "notes": ["Its molecules, chains or layers are only weakly bound to one another, so the modulus, and any slope per GPa, is rough.", "The slopes leave out spin–orbit coupling, which can change them.", "The remaining notes are on the crystal's structure and ground state.", "The gap in r²SCAN+rVV10 is typically 20 to 30% too narrow, by our tests."], "caution": "Some of these results are doubtful; see the notes after them.", "values": {"gap_slope_with_pressure_meV_per_GPa": 24.9, "gap_slope_with_log_volume_eV": -0.29, "least_direct_gap_slope_with_log_volume_eV": 0.17, "hydrostatic_bulk_modulus_GPa": 11.8}, "structure": {"cell": {"a": 10.332, "b": 6.287, "c": 10.613, "beta": 121.32}, "sites": [["C", "4e", 0.2196, 0.0409, 0.0411], ["H", "4e", 0.1731, 0.582, 0.4567], ["H", "4e", 0.132, 0.1426, 0.0363], ["H", "4e", 0.3061, 0.1335, 0.037], ["Te", "4e", 0.3254, 0.6186, 0.7473], ["Cl", "4e", 0.1569, 0.0359, 0.3119], ["Cl", "4e", 0.1596, 0.5835, 0.1445], ["Cl", "4e", 0.4964, 0.2467, 0.3648]], "relaxed_in": "r²SCAN+rVV10", "starting_structure": "a measured one from the Crystallography Open Database"}, "ground_state": {"method": "r²SCAN+rVV10", "program": "dft", "energy_above_hull_meV_per_atom": 8, "band_gap_eV": 3.31, "band_gap_with_spin_orbit_eV": 3.22, "magnetic_order": "none"}, "notes_on_the_results": {"notes": ["With 2% less and more volume (steps of 0.02 in ln V), and the shape and atoms relaxed, the pressure changes by +0.26 and −0.22 GPa, which is a bulk modulus of 11.8 GPa. Each 1% of volume changes a by 0.27%, b by 0.47% and c by 0.24%, and the angles too.", "The r²SCAN+rVV10 gap changes by +6 meV when squeezed and by −5 meV when stretched, so dE/d ln V is −0.29 eV and dE/dP is 24.9 meV per GPa.", "The least direct gap changes by −3 meV when squeezed and by +4 meV when stretched, so its dE/d ln V is 0.17 eV and its dE/dP is −14.3 meV per GPa.", "A slope of under 1 eV in the volume is within the method's error, so even its sign is unsure."]}, "run_times": {"this_property": ["r²SCAN+rVV10 relaxation in a fixed cell, 7 runs (32 atoms, 72 k-points): from 20 s (1 step) to 59 s (8 steps) on 16 vCPUs (AMD EPYC), summing to 4.7 min.", "r²SCAN+rVV10 single point with band energies, 3 runs (32 atoms, 24 k-points, bands at 43 k-points): 13 to 16 s each on 16 vCPUs (AMD EPYC), summing to 44 s.", "Together these used 87 vCPU-minutes."]}}